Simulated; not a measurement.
{"formula": "P3N3Cl3F3", "space_group": "Cmc2_1", "property": "effective masses", "method": {"name": "r²SCAN+rVV10 without spin–orbit coupling or phonons, as the bare bands' conductivity masses, averaged over each edge's carriers at 300 K", "program": "The DFT code and BoltzTraP2 26.3.1"}, "notes": ["A carrier's mass is the harmonic mean over directions.", "The distance to the next band is the least at one k-point, among the states within 0.1 eV of the edge.", "A density-of-states mass gives the effective density of states at 300 K, and can lie under the conductivity mass where a band isn't parabolic.", "Coordinates of k are in the reciprocal axes of the conventional cell.", "The remaining notes are on the crystal's structure and ground state.", "In a crystal of molecules, the gap in r²SCAN+rVV10 was typically 35 to 45% narrower than by G₀W₀ in our tests."], "caution": "Some of these results are doubtful; see the notes after them.", "structure": {"cell": {"a": 12.408, "b": 9.254, "c": 7.467}, "sites": [["P", "4a", 0, 0.1639, 0], ["P", "8b", 0.1109, 0.3087, 0.2621], ["N", "4a", 0, 0.3639, 0.3408], ["N", "8b", 0.1089, 0.1999, 0.0991], ["Cl", "4a", 0, 0.2442, 0.7529], ["Cl", "8b", 0.2079, 0.4738, 0.2092], ["F", "4a", 0, 0.0005, 0.9563], ["F", "8b", 0.1742, 0.2357, 0.4153]], "relaxed_in": "r²SCAN+rVV10", "starting_structure": "a measured one from the Crystallography Open Database"}, "values": {"electron_mass_mₑ": 1.0, "electron_masses_by_direction_mₑ": {"along a": 0.9, "along b": 1.1, "along c": 1.1}, "electron_density_of_states_mass_mₑ": 0.95, "effective_density_of_conduction_states_at_300_K_per_cm3": 2.3e+19, "conduction_bottom_at": "Γ", "distance_to_the_next_conduction_band_eV": 0.18, "hole_mass_mₑ": 17, "hole_masses_by_direction_mₑ": {"along a": 14, "along c": 16, "along b": 24}, "hole_density_of_states_mass_mₑ": 10, "effective_density_of_valence_states_at_300_K_per_cm3": 8.2e+20, "valence_top_at": "zone-boundary point k = (1, 0, 0)", "distance_to_the_next_valence_band_eV": 0.0}, "ground_state": {"method": "r²SCAN+rVV10", "program": "dft", "energy_above_hull_meV_per_atom": 24, "magnetic_order": "none"}, "notes_on_the_results": {"notes": ["The remaining notes are on the crystal's structure and ground state.", "Its volume ends 9% smaller than in the measured structure from which it began. The calculation leaves out thermal and zero-point expansion."], "on_the_method": {"known_error": "We have no test on crystals of molecules or on bands as narrow as its holes', whose masses depend strongly on the functional, and whose real carriers often hop as small polarons."}}, "run_times": {"this_property": ["r²SCAN+rVV10 single point with band energies, 5 runs (24 atoms, 3×3×3 k-mesh): from 12 s (bands at 32 k-points) to 49 s (bands at 320 k-points) on 16 vCPUs (AMD EPYC), summing to 2.6 min.", "BoltzTraP2, band interpolation and Boltzmann transport (24 atoms, 6 bands, 207 irreducible k-points): 3 s on 4 vCPUs (AMD EPYC).", "Together these used 41 vCPU-minutes."]}}